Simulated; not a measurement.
{"formula": "PbRhPuO6", "space_group": "P-31c", "property": "relaxed structure and formation energy", "method": {"name": "r²SCAN", "program": "dft", "known_error": "On compounds of Pa to Cm in our tests, with or without rVV10, it missed over 50 measured formation enthalpies by 0.07 to 0.08 eV per atom and 147 volumes by 2.2% on average."}, "notes": ["A learned potential took the relaxation's first steps, and DFT finished it. No distortion of lower symmetry was looked for, except any that an order of spins or orbitals brings, so the crystal may be unstable against one.", "The values with spin–orbit coupling rest on a further run, with no atom moved and the spins started along c. All the others leave it out. With Pa to Cm we haven't tested the coupling's effect on the formation energy against measurement, and it can differ much between functionals and between programs.", "The hull is built from a list of measured and predicted phases of these elements, in the same method. Most of those were relaxed by a learned potential and then loosely by DFT, which in a few left the potential's cell as it was.", "In our tests the cohesive energies of 22 transition metals missed by 0.4 eV per atom on average, and a compound carries its elements' errors in proportion.", "In our tests the cohesive energies of Th to Cm missed by up to 1 eV per atom.", "Without spin–orbit coupling, which lowers free atoms of Tl, Pb, Bi and Po, the cohesive energy is too high.", "The density takes Pu's mass number as 244.", "The formation energy is relative to fcc Pb, fcc Rh, distorted δ-Pu (not its usual form, antiferromagnetic in r²SCAN, unlike the real metal) and O₂ molecules.", "Our list of phases has no other structure of this formula, so none was compared.", "A partly filled 5f shell has several states in r²SCAN, and a calculation can end in one that is up to 0.1 eV per atom above the lowest, with another gap and another ranking of the magnetic orders.", "The moments on plutonium are the spins alone, without the orbital moment, which opposes the spin and is usually as large or larger. The real moments on plutonium, and their order, may be quite different, or they may vanish.", "Plutonium has no stable isotope, so this crystal is radioactive.", "With spin–orbit coupling a gap in r²SCAN is usually too narrow, so it needn't be nearer the real one than the gap without.", "r²SCAN can choose the wrong magnetic order, or give one to a crystal that really has none."], "structure": {"cell": {"a": 5.231, "c": 11.13}, "sites": [["Pb", "2b", 0, 0, 0], ["Rh", "2c", "1/3", "2/3", 0.25], ["Pu", "2d", "2/3", "1/3", 0.25], ["O", "12i", 0.0022, 0.3602, 0.1484]], "relaxed_in": "r²SCAN", "before_relaxation": {"source": "a calculated one from the Alexandria database", "space_group": "P-31c", "cell": {"a": 5.289, "c": 11.247}, "sites": [["Pb", "2b", 0, 0, 0], ["Rh", "2c", "1/3", "2/3", 0.25], ["Pu", "2d", "2/3", "1/3", 0.25], ["O", "12i", 0.0015, 0.3607, 0.148]]}}, "values": {"formation_energy_eV_per_atom": -1.742, "energy_above_hull_meV_per_atom": 132, "cohesive_energy_eV_per_atom": 4.91, "band_gap_eV": 0.77, "gap_is_direct": false, "least_direct_gap_eV": 0.82, "density_g_per_cm3": 8.19, "volume_Å3_per_atom": 14.65, "magnetic_order": "antiferromagnetic", "kind_of_order_is_decided_in_this_method": true, "net_moment_μB_per_formula_unit": 0.0, "formation_energy_with_spin_orbit_eV_per_atom": -1.769, "band_gap_with_spin_orbit_eV": 0.63, "dimensions_of_bonding": 3, "is_polar": false, "nearest_neighbours_Å": {"Rh–O": 2.02, "Pu–O": 2.03, "Pb–O": 2.5}, "neighbours": {"Pb": "6 O at 2.50 Å [PbO₆ octahedron, angles 81 to 99°]", "Rh": "6 O at 2.02 Å [RhO₆ octahedron, angles 84 to 93°]", "Pu": "6 O at 2.03 Å [PuO₆ octahedron, angles 83 to 93°]", "O": "1 Rh at 2.02 Å, 1 Pu at 2.03 Å and 1 Pb at 2.50 Å"}, "shortest_distances_of_other_pairs_Å": {"Rh–Pu": 3.02}, "lowest_mixture_of_other_formulas": [{"formula": "Pb2Rh2O7", "space_group": "Fd-3m", "share_of_atoms": 0.611, "formation_energy_eV_per_atom": -1.11, "structure_is_by_analogy": true}, {"formula": "PuO2", "space_group": "Fm-3m", "share_of_atoms": 0.333, "formation_energy_eV_per_atom": -3.581, "structure_is_from": "the Materials Project"}, {"formula": "O2", "space_group": "C2/m", "share_of_atoms": 0.056, "formation_energy_eV_per_atom": -0.028, "structure_is_from": "the Materials Project"}], "energy_above_that_mixture_meV_per_atom": 132}, "notes_on_the_results": {"notes": ["Through its 6 O, Pb shares corners with 6 Rh and 6 Pu. Through its 6 O, Rh shares edges with 3 Pu, and corners with 6 Pb. Through its 6 O, Pu shares edges with 3 Rh, and corners with 6 Pb.", "The band gap is indirect, from Γ to L. The least direct gap lies at M. r²SCAN puts the filled 5f levels of plutonium too high and the empty ones too low, so the real gap may be much wider than r²SCAN's, as it was by 1.5 to 2 eV in our tests of three dioxides.", "Spin–orbit coupling changes the gap by at most a third, and on average narrows the direct gaps by under a third of the least one, so the bands are taken not to be inverted by it."]}, "run_times": {"relaxation_and_ground_state": ["The learned potential PET-OMat, first guess at the structure, which DFT may not use (18 atoms): 9 s on 4 vCPUs (AMD EPYC).", "r²SCAN single point, 7 runs (18 atoms): from 15 s (75 k-points, light settings) to 79 s (75 k-points, spin-polarised, light settings) on 4 vCPUs (Intel Xeon), summing to 6.9 min.", "r²SCAN single point, 13 runs (spin-polarised): from 17 s to 4.7 min (both of those: 36 atoms, 54 k-points, light settings) on 16 vCPUs, summing to 17 min.", "r²SCAN relaxation (18 atoms, 75 k-points, spin-polarised, 4 steps): 20 s on 16 vCPUs (AMD EPYC).", "r²SCAN single point with band energies, 2 runs (18 atoms, 196 k-points, spin-polarised): 98 s (bands at 40 k-points) and 1.8 min (bands at 70 k-points) on 16 vCPUs (Intel Xeon).", "r²SCAN single point with band energies (18 atoms, 75 k-points, bands at 9 k-points, spin-polarised): 2.6 min on 4 vCPUs (Intel Xeon).", "r²SCAN+SOC single point with band energies, 2 runs (18 atoms, 75 k-points): 3.2 min (bands at 9 k-points) and 10 min (with a search for the band edges over many further k-points) on 16 vCPUs (Intel Xeon).", "Together these used 9.9 vCPU-hours."]}}